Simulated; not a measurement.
{"formula": "BaInAlF6", "space_group": "P3m1", "property": "electric field gradients and quadrupole couplings", "method": {"name": "r²SCAN", "program": "dft", "known_error": "In our tests on 74 crystals, 83 quadrupole couplings of various elements lay typically 10% from the measured ones, and within 25% four times in five, though small ones can be far off."}, "notes": ["The gradients are for atoms at rest. Vzz is the tensor's principal value of largest size. A coupling is the size of eQVzz/h, for the isotope's tabulated quadrupole moment Q (Stone, IAEA, INDC(NDS)-0833, 2021). A site's number counts its element's sites in the structure's order.", "Spin–orbit coupling is left out, which can move the gradients at and beside In. In our tests it moved some heavy elements' by next to nothing, and Bi's in Bi₂Se₃ by over half.", "The remaining notes are on the crystal's structure and ground state.", "The gap of a halide in r²SCAN is typically 25 to 35% too narrow, by our tests."], "structure": {"cell": {"a": 5.639, "c": 4.739}, "sites": [["Ba", "1a", 0, 0, 0], ["In", "1b", "1/3", "2/3", 0.4555], ["Al", "1c", "2/3", "1/3", 0.6624], ["F", "3d", 0.514, 0.486, 0.8815], ["F", "3d", 0.8236, 0.1764, 0.4579]], "relaxed_in": "r²SCAN", "starting_structure": "a calculated one from the Alexandria database"}, "values": {"sites": {"Ba": {"Vzz_1e21_V_per_m2": 1.74, "asymmetry": 0.0, "isotope": "137Ba", "quadrupole_coupling_size_MHz": 9.94, "highest_NQR_line_MHz": 4.97}, "In": {"Vzz_1e21_V_per_m2": -0.94, "asymmetry": 0.0, "isotope": "115In", "quadrupole_coupling_size_MHz": 17.6, "highest_NQR_line_MHz": 2.93}, "Al": {"Vzz_1e21_V_per_m2": 0.4, "asymmetry": 0.0, "Vzz_axis": "along c", "isotope": "27Al", "quadrupole_coupling_size_MHz": 1.43, "highest_NQR_line_MHz": 0.429}, "F1": {"Vzz_1e21_V_per_m2": 4.48, "asymmetry": 0.39}, "F2": {"Vzz_1e21_V_per_m2": 6.03, "asymmetry": 0.17}}}, "ground_state": {"method": "r²SCAN", "program": "dft", "energy_above_hull_meV_per_atom": 50, "magnetic_order": "none"}, "notes_on_the_results": {"notes": ["By Löwdin's projections, Al's p orbital along the axis of Vzz holds 0.36 electrons, and the two across it 0.40 each on average. These counts move charge from anions to cations, so they compare only between sites with like neighbours, and to about 0.03 electron. In our tests an imbalance of under 0.2 electron followed the gradient poorly."]}, "run_times": {"this_property": ["r²SCAN single point with electric field gradients (9 atoms, 384 k-points): 10 s on 4 vCPUs (AMD EPYC).", "r²SCAN single point (9 atoms, 384 k-points): 13 s on 4 vCPUs (AMD EPYC).", "Together these used 92 vCPU-seconds."]}}